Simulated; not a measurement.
{"formula": "Cu2MnSn", "space_group": "Fm-3m", "property": "optical response and colour of a metal", "method": {"name": "r²SCAN", "program": "dft", "known_error": "In our tests on 21 metals, its reflectance near 633 nm missed the measured one by 4 percentage points in the median, but by 19 to 28 in copper, TiN and AuAl₂, and in an earlier test by 38 in VN."}, "notes": ["The spectrum is that of independent particles, without local fields or spin–orbit coupling. The free electrons' damping isn't calculated, but taken as 0.1 eV. The transitions between bands are smeared by 0.1 eV, and their lifetimes, which would smooth peaks and dips, are left out.", "A reflectance is a flat surface's at normal incidence, and the colour is that of its mirror reflection in daylight. They and ε are means over polarisations. The film is free-standing and has that mean ε, and the sunlight is AM1.5G. The sphere is far smaller than the wavelength, and a value for a range is a mean over photon energy.", "r²SCAN puts the filled d bands of Cu too high, so any transitions from them begin too low, in a true metal by some tenths of an eV. These are the figures of the magnetic order that is given, and can change much with that order. The plasma energy and colour can be far off if the moments are false.", "The lowest plasmon is taken as the first energy at which ε₁ rises through zero with an ε₂ under 2, or under 5 if that zero is sharp. The strongest peak of energy loss can lie far higher. Over 8 eV ε₁ often grazes zero, so the plasmon can be many eV wide, and another zero could have counted. Its energy hasn't been tested against measurement.", "The remaining notes are on the crystal's structure and ground state.", "r²SCAN can give a metal moments that are too large, or that the real one lacks, and can choose the wrong order."], "values": {"unscreened_plasma_energy_of_free_electrons_eV": 6.4, "lowest_plasmon_eV": 13.71, "interband_onset_eV": null, "reflectance_percent": {"450 nm": 55, "550 nm": 56, "633 nm": 59, "650 nm": 58}, "permittivity_at_633_nm": {"ε1": -0.7, "ε2": 27}, "interband_ε2": {"0.5 eV": 23, "0.75 eV": 10, "1 eV": 7.4, "1.25 eV": 8.1, "1.5 eV": 15, "2 eV": 25, "3 eV": 15, "5 eV": 8.8}, "plasmonic_quality_−ε1/ε2_at_633_nm": 0.03, "colour_CIELAB": {"L*": 80, "a*": 2, "b*": 2, "C*": 3}, "sunlight_absorbed_by_an_opaque_piece_percent": 40, "daylight_through_a_10_nm_film_percent": 21, "absorption_of_a_small_sphere_in_water_um2_per_um3": {"400 to 700 nm": 14, "700 to 1350 nm": 7.1}, "mean_interband_ε2_from_800_to_2500_nm": 11}, "structure": {"cell": {"a": 6.2}, "sites": [["Cu", "8c", 0.25, 0.25, 0.25], ["Mn", "4a", 0, 0, 0], ["Sn", "4b", 0.5, 0.5, 0.5]], "relaxed_in": "r²SCAN", "starting_structure": "a measured one from the Crystallography Open Database"}, "ground_state": {"method": "r²SCAN", "program": "dft", "energy_above_hull_meV_per_atom": 71, "magnetic_order": "ferromagnetic"}, "notes_on_the_results": {"notes": ["The mean ε₁ first rises through zero at 1.30 eV, but with an ε₂ of 11 that is too damped to count as a plasmon. The lowest zero that is sharp, or has little loss, is the plasmon at 13.71 eV.", "Up to 8 eV, the mean ε₂ of the transitions between bands has a local peak of 28 at 1.9 eV. It is already over 1 at 0.3 eV, the lowest energy that is looked at, so no onset is given. A clear window, in which it stays under 1 just above the plasmon, is looked for only where the plasmon lies under 5 eV.", "Between 0.5 and 5 eV, a small sphere of it in water absorbs with its most prominent peak at 1.24 eV, where its cross-section for each volume is 13 μm² per μm³ and ε is −3.5 + 10i. By 5 eV that cross-section has risen further, to 61. The sphere's plasmon needs ε₁ near −3.5 and a small ε₂."]}, "run_times": {"this_property": ["r²SCAN single point with independent-particle optics (4 atoms, 15×15×15 k-mesh, 24 empty bands, spin-polarised): 3.1 min on 4 vCPUs (AMD EPYC)."]}}